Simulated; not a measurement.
{"formula": "YB6", "space_group": "Pm-3m", "property": "the elastic constants, and the bulk, shear and Young's moduli", "method": {"name": "small strains, starting from the crystal as relaxed in vdW-DF-cx", "program": "VASP 6.6.1", "run_in": "vdW-DF-cx", "as_run": ["VASP strained the relaxed crystal, in vdW-DF-cx."], "in_general": "The cell is strained slightly along each independent direction, its atoms are relaxed, and the elastic constants are read from the stresses, in the ground state's own method and magnetic order. The moduli are Hill's means for a dense polycrystal at 0 K. They say how a perfect crystal gives at first, and nothing of when it yields or breaks. Our DFT code, VASP or ABINIT gives the forces and stresses, and our own scripts fit the constants to them. Outside our DFT code they also relax the atoms, and they correct VASP's stress for its cutoff."}, "notes": ["VASP strained the relaxed crystal, in vdW-DF-cx."], "caution": "Some of these results are doubtful; see the notes after them.", "values": {"bulk_modulus_in_GPa": 174, "shear_modulus_in_GPa": 74, "Young's_modulus_in_GPa": 195}, "structure": {"cell": {"a": 4.092}, "sites": [["Y", "1a", 0, 0, 0], ["B", "6f", 0.1984, 0.5, 0.5]], "relaxed_in": "vdW-DF-cx", "starting_structure": "a calculated one from the Materials Project"}, "notes_on_the_results": {"notes": ["Elastic constants in GPa (atoms relaxed under strains of about 2%): C₁₁ = 459, C₁₂ = 30.7, C₄₄ = 29.4.", "A polycrystal, by Hill's mean: bulk modulus 174 GPa, shear modulus 74.1 GPa, Young's modulus 195 GPa, Poisson's ratio 0.31. The crystal is so anisotropic that the mean is only a rough guide, since Reuss's and Voigt's bounds put the shear modulus between 44.9 and 103 GPa."]}, "run_times": {"this_calculation": ["The learned potential PET-OMat, finite-difference Hessian to precondition DFT's relaxation, 2 runs (7 atoms): 5 s each on 4 vCPUs (AMD EPYC).", "VASP, vdW-DF-cx relaxation in a fixed cell for the elastic constants, 2 runs (7 atoms, 17×17×17 k-mesh, 3 steps): 3.6 to 3.7 min each on 16 vCPUs.", "Together these used 2.0 vCPU-hours."]}}